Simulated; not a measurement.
{"formula": "CaNi4In", "space_group": "F-43m", "property": "electric field gradients and quadrupole couplings", "method": {"name": "r²SCAN", "program": "our DFT code", "known_error": "In our tests on 74 crystals, none a known magnet or with a U, 83 quadrupole couplings lay typically 10% from the measured ones, but small ones can be far off, and in four salts with nearly degenerate d orbitals Fe's Mössbauer splittings were mostly 1.6 to 3 times too large."}, "notes": ["The gradients are for atoms at rest. Vzz is the tensor's principal value of largest size. A coupling is the size of eQVzz/h, for the isotope's tabulated quadrupole moment Q (Stone, IAEA, INDC(NDS)-0833, 2021).", "Spin–orbit coupling is left out, which can move the gradients at and beside In. In our tests it moved some heavy elements' by next to nothing, and Bi's in Bi₂Se₃ by over half.", "The gradient at Ni is less sure than the known error says. In our repeats of gradients over 0.3 × 10²¹ V/m² that passed our other checks, our DFT code's and VASP's sizes differed by over a quarter at 17 of 48 sites of Ni and 12 of 44 of Ir, against 4% of all others.", "The gradients are those of the magnetic state, whose order, uneven filling of the orbitals or slight distortion can give a site a gradient or an asymmetry that the structure's symmetry forbids. Where it makes a site's atoms differ, the largest is given. An NQR line leaves out the hyperfine field of that order, which would split it."], "caution": "The crystal's structure or ground state is in some doubt; see the notes after the results.", "values": {"sites": {"Ca": {"Vzz_1e21_V_per_m2": 0.0}, "Ni": {"Vzz_1e21_V_per_m2": -1.7, "asymmetry": 0.0, "Vzz_axis": "along ⟨111⟩", "isotope": "61Ni", "quadrupole_coupling_size_MHz": 6.67, "highest_NQR_line_MHz": 3.34}, "In": {"Vzz_1e21_V_per_m2": 0.0}}}, "structure": {"cell": {"a": 6.978}, "sites": [["Ca", "4a", 0, 0, 0], ["Ni", "16e", 0.6239, 0.6239, 0.6239], ["In", "4c", 0.25, 0.25, 0.25]], "relaxed_in": "r²SCAN", "starting_structure": "a calculated one from the Open Quantum Materials Database"}, "ground_state": {"method": "r²SCAN", "program": "our DFT code", "energy_above_hull_meV_per_atom": 22, "magnetic_order": "ferromagnetic", "kind_of_order_is_decided_in_this_method": false}, "notes_on_the_results": {"notes": ["Among the atoms of Ni, Vzz lies along 4 different directions.", "By Löwdin's projections, Ni's d orbitals hold 8.89 electrons, and dxy + dx²−y² − (dxz + dyz)/2 − dz² is +0.14, with z along the axis of Vzz. These counts move charge from anions to cations, so they compare only between sites with like neighbours, and to about 0.03 electron. A positive imbalance makes Vzz more positive, but uneven p orbitals, which aren't counted, often outweigh it.", "The remaining notes are on the crystal's structure and ground state.", "The magnetic order is undecided, since the lowest states are too close to rank with confidence. DFT often gives a metal weak moments that the real one lacks, so this one's may not be real."]}, "run_times": {"this_property": ["Our DFT code, r²SCAN single point with electric field gradients (6 atoms, 17×17×17 k-mesh, spin-polarised): 42 s on 16 vCPUs (AMD EPYC).", "Our DFT code, r²SCAN single point with electric field gradients (6 atoms, 13×13×13 k-mesh, spin-polarised): 94 s on 4 vCPUs (AMD EPYC).", "Our DFT code, r²SCAN single point (6 atoms, 1,024 k-points, spin-polarised): 54 s on 4 vCPUs (AMD EPYC).", "Together these used 21 vCPU-minutes."]}}